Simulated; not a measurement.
{"material": "A free film of polar orthorhombic (Pca2₁) ZrO2 with (010) faces, 6 layers of cations thick, at its crystal's own lattice, with 2 × (H2O taken up) on each face of the cell", "series": ["A free film of polar orthorhombic (Pca2₁) ZrO2 with (010) faces, 6 layers of cations thick, at its crystal's own lattice, with both faces ended alike. What changes is the ending.", "A free film of a compound in the phase polar orthorhombic (Pca2₁) with (010) faces, 6 layers of cations thick, at its crystal's own lattice, with 2 × (H2O taken up) on each face of the cell. What changes is the compound.", "A free film of ZrO2 with faces that come from the fluorite cube's {100}, 6 layers of cations thick, at its crystal's own lattice, with 2 × (H2O taken up) on each face of the cell. What changes is the phase and its face.", "A free film of polar orthorhombic (Pca2₁) ZrO2 with (010) faces, 6 layers of cations thick, at its crystal's own lattice, with n × (H2O taken up) on each face of the cell. What changes is the number n.", "A free film of polar orthorhombic (Pca2₁) ZrO2 with (010) faces, at its crystal's own lattice, with 2 × (H2O taken up) on each face of the cell. What changes is the thickness."], "method": "Plane-wave PAW DFT in VASP 6.6.1, with static nuclei and a 600 eV cutoff, on a neutral periodic film of Zr12O28H8 with 14 Å of vacuum and a dipole correction. It was cut from the crystal's r²SCAN+rVV10 structure (indexed on a cell of 5.273, 5.062 and 5.085 Å at 90.0°, 90.0° and 90.0°), with a face of 5.085 × 5.273 Å at 90.0°. Energies are on a 2×2 k-mesh that is shifted off Γ. Levels are on a 2×2 one with Γ, which can miss a band's edge, and so are HSE06's energies, as differences from r²SCAN+rVV10's. One-shot HSE06 is HSE06's energy and levels on r²SCAN+rVV10's orbitals, without self-consistency. There is no vibrational energy, substrate or electrode. The learned potential PET-MAD, with an electrostatic term of ours, relaxed 554 arrangements of a face on 1 cut of the crystal, with the inside held, and then 48 whole films. It also relaxed 8 starts made from the forms that like films take at another thickness or strain, in a smaller cell or in a like compound. With steps from PET-MAD, r²SCAN+rVV10 relaxed 7 structures, and this is the lowest that keeps the phase. The others ended +0.00, +0.09, +0.09, +0.17, +0.17 and +0.18 eV from it. No larger cell was searched, and no other phase unless this film or a like one fell into it. Every atom was free, with no symmetry. The other functionals' values are single points on that structure and on its crystal's. By our own marks, a film keeps its phase if at most a twentieth of its middle layers' bonds break, as few are new, and as vectors they lie within 0.35 Å of the crystal's on average. A bond that moves by over 1.2 Å counts as broken.", "known_errors": ["r²SCAN+rVV10's adsorption energies of water, with no vibrations, against 10 heats measured on oxides' powders: 39% off on average (our mark is 25%), and 10 are too large in size; the changes between them are 59% off (mark 50%), and 26 of 33 go the right way. This missed our marks.", "r²SCAN+rVV10's adsorption energies of water and ammonia, with no vibrations, against 6 from thermal desorption off single faces of TiO2 and MgO: 24% off on average (our mark is 25%), and 5 are too large in size; the changes between them are 40% off (mark 50%), and 6 of 6 go the right way. This met our marks.", "r²SCAN+rVV10's surface energies with water, against 7 measured on powders: 62% off on average (our mark is 25%), and 0 are too large in size; the changes between them are 92% off (mark 50%), and 13 of 17 go the right way. This missed our marks.", "The crystals' ionisation energies in HSE06, one-shot or self-consistent, against 9 from photoemission on oxides and GaN: 7% off on average (our mark is 10%), and 3 are too large in size; the changes between them are 71% off (mark 50%), and 24 of 27 go the right way. This missed our marks.", "A search with twice the effort, from another seed, found a lower form, by over 0.02 J/m², in 3 of 34 films with an ending or moved ions that keep their phase. The largest gain was 0.09 J/m², or 8% of their mean surface energy.", "The records give the forms so found, but a film with no such start may have missed as much.", "With hydrogen on the faces, the levels depend on which of several nearly tied arrangements is lowest. In 33 of our first 94 watered films with several forms, those within 0.1 eV of each other differed by over 0.5 eV in the vacuum's step, and by up to 1.9 eV, or 30% of an ionisation energy.", "In PBEsol, Quantum ESPRESSO's energies for each area differ from VASP's by 1.1% on average, in 82 of our bare films.", "On average over the 319 of our bare ZrO2 films that had both, one-shot HSE06 differs from self-consistent HSE06 by 0.2% in the energy for each area, +0.05 eV (+0.6%) in the ionisation energy and +0.12 eV (+2.4%) in the gap."], "doubts": ["Some of these results are doubtful; see the notes after them."], "thickness_at_the_crystal's_density_nm": 1.52, "r²SCAN+rVV10_phase": "Of the 40 bonds that its middle has as cut, it has broken 0, and it has made 0 new. As vectors they lie 0.04 Å from the crystal's. The coordination there is 6.8. So it keeps its phase.", "energies": {"about": "The film's energy over that of its crystal and the gases, for the area of its two faces, so it's their mean. The cell takes up 4 H2O, as free molecules at 0 K.", "surface_energy_J_per_m2": {"r²SCAN+rVV10": -0.125, "r²SCAN": -0.162, "PBEsol": -0.174, "LDA": -0.453, "one-shot HSE06": -0.052, "HSE06": -0.056}, "the_compound's_usual_phase": "monoclinic (P2₁/c)", "the_film's_energy_over_that_phase's_crystal_and_the_gases_meV_per_cation": {"r²SCAN+rVV10": 0.0, "r²SCAN": 4.8, "PBEsol": 3.7, "LDA": -86.4, "one-shot HSE06": 47.9, "HSE06": 47.1}, "its_own_crystal's_part_of_that_meV_per_cation": {"r²SCAN+rVV10": 34.8, "r²SCAN": 50.0, "PBEsol": 52.3, "LDA": 40.1, "one-shot HSE06": 62.4, "HSE06": 62.7}, "coverage": "7.46 × (H2O taken up) per nm²", "energy_of_the_change_from_the_bare_film_eV": {"for": "each (H2O taken up)", "r²SCAN+rVV10": -1.856, "r²SCAN": -1.694, "PBEsol": -1.576, "LDA": -1.994, "one-shot HSE06": -1.506, "HSE06": -1.507, "methods_agree_on_the_sign": "yes"}}, "r²SCAN+rVV10_stress": {"about": "The film's stress beyond its crystal's, as the mean of its two faces. It's positive where a face would shrink, and x is along the cell's first axis.", "surface_stress_N_per_m": {"xx": -0.9, "yy": -1.45, "xy": 0.0}}, "r²SCAN+rVV10_polarisation": {"cations'_mean_shift_against_the_anions_along_x_y_and_the_normal_A": {"in_the_crystal": [-0.289, 0.0, 0.0], "in_the_film's_middle": [-0.305, 0.0, 0.0]}, "about_that_shift": "The film's is the crystal's, plus the mean change in each middle cation's offset from the centre of the 8 anions that are its nearest in the unstrained crystal.", "that_shift_in_the_middle_along_the_crystal's_as_percent_of_it": 106}, "levels_eV": {"the_top's_vacuum_over_the_bottom's": {"r²SCAN+rVV10": 0.0, "r²SCAN": 0.0, "PBEsol": 0.0, "LDA": 0.0, "HSE06": 0.0}, "about_the_edges": "Against the vacuum beside each face. The film's own edges are its last filled and first empty levels, wherever in the film they lie. The crystal's edges are those of the bulk, placed by the mean potential at the middle layers' cations, so they leave out surface states and confinement.", "the_film's_own_edges": {"r²SCAN+rVV10": {"top": {"ionisation_energy": 7.26, "electron_affinity": 2.75}, "bottom": {"ionisation_energy": 7.26, "electron_affinity": 2.75}, "gap": 4.5}, "one-shot HSE06": {"top": {"ionisation_energy": 8.01, "electron_affinity": 2.27}, "bottom": {"ionisation_energy": 8.01, "electron_affinity": 2.27}, "gap": 5.74}, "HSE06": {"top": {"ionisation_energy": 8.05, "electron_affinity": 2.42}, "bottom": {"ionisation_energy": 8.05, "electron_affinity": 2.42}, "gap": 5.64}}, "the_crystal's_edges": {"r²SCAN+rVV10": {"top": {"ionisation_energy": 7.2, "electron_affinity": 2.82}, "bottom": {"ionisation_energy": 7.2, "electron_affinity": 2.82}, "gap": 4.38}, "one-shot HSE06": {"top": {"ionisation_energy": 7.95, "electron_affinity": 2.34}, "bottom": {"ionisation_energy": 7.95, "electron_affinity": 2.34}, "gap": 5.61}, "HSE06": {"top": {"ionisation_energy": 8.0, "electron_affinity": 2.49}, "bottom": {"ionisation_energy": 8.0, "electron_affinity": 2.49}, "gap": 5.51}}, "change_in_the_crystal's_ionisation_energy_from_the_bare_film_as_the_faces'_mean": {"r²SCAN+rVV10": -0.45, "one-shot HSE06": -0.45, "HSE06": -0.41, "methods_agree_on_the_sign": "yes"}}, "r²SCAN+rVV10_structure": {"about": "Coordinations are Hoppe's effective ones, with their weighted bond lengths. An anion's charge is Bader's, with its hydrogens'. A face's anions are those down to 1.2 Å under its outer layer of cations.", "space_group_within_0.05_A": "Pca2_1", "its_cut_leaves_two_like_faces": true, "the_crystal": {"coordination": 6.8, "bond_A": 2.148, "bader_charge_e": 2.68, "anions": ["4 O on 3 cations at 2.12 Å, -1.33 e", "4 O on 4 cations at 2.19 Å, -1.35 e"]}, "layers_of_cations_from_the_top": {"coordination": [6.7, 6.8, 6.8, 6.8, 6.8, 6.7], "bond_A": [2.139, 2.15, 2.15, 2.15, 2.15, 2.139], "bader_charge_e": [2.69, 2.68, 2.68, 2.68, 2.68, 2.69]}, "spacings_between_them_A": [2.323, 2.705, 2.349, 2.706, 2.323], "their_changes_from_the_crystal's_percent": [-1.5, 0.1, -0.4, 0.1, -1.5], "each_face's_anions_and_any_foreign_ones_inside": {"top": ["2 O on 4 cations at 2.18 Å, -1.35 e", "2 OH on 1 cation at 2.00 Å, -0.66 e", "2 OH on 2 cations at 2.17 Å, -0.69 e"], "bottom": ["2 O on 4 cations at 2.18 Å, -1.35 e", "2 OH on 1 cation at 2.00 Å, -0.66 e", "2 OH on 2 cations at 2.17 Å, -0.69 e"]}, "cell_A": [[5.085, 0.0, 0.0], [0.0, 5.273, 0.0], [0.0, 0.0, 30.5]], "fractional_positions": {"H": "0.4492 0.3072 0.7712; 0.9490 0.1947 0.7712; 0.8188 0.5869 0.7624; 0.3182 0.9158 0.7623; 0.3187 0.4152 0.2376; 0.8190 0.0865 0.2376; 0.9495 0.6945 0.2288; 0.4496 0.8069 0.2288", "O": "0.2788 0.3785 0.7633; 0.7788 0.1231 0.7633; 0.8450 0.6199 0.7317; 0.3449 0.8818 0.7317; 0.9892 0.2361 0.6725; 0.4891 0.2652 0.6725; 0.4844 0.7444 0.6584; 0.9844 0.7568 0.6584; 0.6107 0.1285 0.5955; 0.1106 0.3724 0.5955; 0.1114 0.8719 0.5703; 0.6113 0.6289 0.5703; 0.4924 0.2659 0.5067; 0.9924 0.2349 0.5067; 0.9923 0.7349 0.4933; 0.4923 0.7659 0.4933; 0.6115 0.1289 0.4297; 0.1115 0.3720 0.4297; 0.1108 0.8724 0.4045; 0.6109 0.6285 0.4045; 0.9846 0.2567 0.3416; 0.4846 0.2444 0.3416; 0.4894 0.7652 0.3274; 0.9894 0.7360 0.3274; 0.3453 0.3816 0.2683; 0.8453 0.1197 0.2683; 0.7792 0.6229 0.2367; 0.2792 0.8783 0.2367", "Zr": "0.7328 0.9738 0.7034; 0.2328 0.5277 0.7034; 0.7392 0.4701 0.6272; 0.2392 0.0310 0.6272; 0.7417 0.9690 0.5385; 0.2417 0.5318 0.5385; 0.2418 0.0318 0.4615; 0.7418 0.4690 0.4615; 0.2394 0.5310 0.3728; 0.7394 0.9700 0.3728; 0.7330 0.4736 0.2966; 0.2330 0.0276 0.2966"}}, "notes_on_the_results": {"doubts": ["The bare film that its change counts from is only metastable, 0.37 J/m² over one that has left the phase, in r²SCAN+rVV10."]}, "run_times": ["a crystal's r²SCAN+rVV10 relaxation in VASP, with steps from PET-MAD, 2 runs (12 atoms): 274 to 1,361 s each on 16 vCPUs (AMD EPYC).", "a search of the faces with the learned potential PET-MAD, 5 runs (36 to 48 atoms): 195 to 387 s each on 16 vCPUs (AMD EPYC, Intel Xeon).", "a film's r²SCAN+rVV10 relaxation in VASP, with steps from PET-MAD, 12 runs (36 to 48 atoms): 231 to 1,279 s each on 16 vCPUs (AMD EPYC, Intel Xeon).", "relaxations with the learned potential PET-MAD, 11 runs (36 to 48 atoms): 21 to 85 s each on 8 vCPUs (AMD EPYC, Intel Xeon).", "a film's single points in VASP, in r²SCAN+rVV10, r²SCAN, PBEsol and the LDA, with Bader's charges by critic2, 2 runs (36 to 48 atoms): 562 to 746 s each on 16 vCPUs (AMD EPYC).", "a film's one-shot HSE06 single point in VASP, after one in r²SCAN+rVV10, 2 runs (36 to 48 atoms): 342 to 489 s each on 16 vCPUs (AMD EPYC, Intel Xeon).", "a film's HSE06 single point in VASP, after one in r²SCAN+rVV10, 2 runs (36 to 48 atoms): 1,712 to 3,085 s each on 32 vCPUs (AMD EPYC).", "a crystal's single points in VASP, in r²SCAN+rVV10, r²SCAN, PBEsol and the LDA, with Bader's charges by critic2 (12 atoms): 230 s on 8 vCPUs (AMD EPYC).", "a crystal's one-shot HSE06 single point in VASP, after one in r²SCAN+rVV10, 3 runs (12 atoms): 86 to 197 s each on 8 vCPUs (AMD EPYC).", "a crystal's HSE06 single point in VASP, after one in r²SCAN+rVV10 (12 atoms): 710 s on 16 vCPUs (Intel Xeon).", "a crystal's single points in VASP, in r²SCAN+rVV10, r²SCAN, PBEsol and the LDA, with Bader's charges by critic2, 2 runs (12 atoms): 179 to 240 s each on 16 vCPUs (AMD EPYC).", "a crystal's HSE06 single point in VASP, after one in r²SCAN+rVV10, 2 runs (12 atoms): 1,148 to 1,197 s each on 32 vCPUs (AMD EPYC).", "a molecule's r²SCAN+rVV10 relaxation in VASP, and its single points in the other functionals (3 atoms): 457 s on 16 vCPUs (AMD EPYC)."]}